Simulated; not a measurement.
{"formula": "SrYAgBr6", "space_group": "P-31c", "property": "effective masses", "method": {"name": "r²SCAN+rVV10 without spin–orbit coupling or phonons, as the bare bands' conductivity masses, averaged over each edge's carriers at 300 K", "program": "The DFT code and BoltzTraP2 26.3.1", "known_error": "We have no test on bands as narrow as its holes', whose masses depend strongly on the functional, and whose real carriers often hop as small polarons, while in our tests the electrons' masses of 12 semiconductors were 8% off HSE06's."}, "notes": ["A carrier's mass is the harmonic mean over directions.", "The distance to the next band is the least at one k-point, among the states within 0.1 eV of the edge.", "Coordinates of k are in the reciprocal axes of the conventional cell.", "The remaining notes are on the crystal's structure and ground state.", "r²SCAN+rVV10 puts Cu's and Ag's filled d levels too high, so such a compound's gap is typically 1 to 2 eV too narrow, and can close."], "caution": "Some of these results are doubtful; see the notes after them.", "values": {"electron_mass_mₑ": 2.9, "electron_masses_by_direction_mₑ": {"in the ab plane": 2.3, "along c": 7.0}, "electron_density_of_states_mass_mₑ": 6.4, "effective_density_of_conduction_states_at_300_K_per_cm3": 4e+20, "conduction_bottom_at": "M", "distance_to_the_next_conduction_band_eV": 0.0, "hole_mass_mₑ": 8.0, "hole_masses_by_direction_mₑ": {"in the ab plane": 7.2, "along c": 10}, "hole_density_of_states_mass_mₑ": 7.5, "effective_density_of_valence_states_at_300_K_per_cm3": 5.1e+20, "valence_top_at": "near k = (0.33, 0.33, 0.42)", "distance_to_the_next_valence_band_eV": 0.0}, "structure": {"cell": {"a": 7.145, "c": 13.263}, "sites": [["Ag", "2c", "1/3", "2/3", 0.25], ["Sr", "2b", 0, 0, 0], ["Y", "2d", "2/3", "1/3", 0.25], ["Br", "12i", 0.0067, 0.3562, 0.6279]], "relaxed_in": "r²SCAN+rVV10", "starting_structure": "a calculated one from the Alexandria database"}, "ground_state": {"method": "r²SCAN+rVV10", "program": "dft", "energy_above_hull_meV_per_atom": 32, "magnetic_order": "none"}, "notes_on_the_results": {"notes": ["HSE06 puts the conduction bottom at Γ, so the electrons' masses may differ from these.", "A check of the slopes at some points suggests that the interpolation makes the holes about 8% too heavy."]}, "run_times": {"this_property": ["r²SCAN+rVV10 single point with band energies, 5 runs (18 atoms, 32 k-points): from 15 s (bands at 25 k-points) to 79 s (bands at 320 k-points) on 16 vCPUs (Intel Xeon), summing to 3.8 min.", "BoltzTraP2, band interpolation and Boltzmann transport (18 atoms, 11 bands, 128 irreducible k-points): 4 s on 4 vCPUs (Intel Xeon).", "Together these used 61 vCPU-minutes."]}}